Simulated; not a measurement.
{"formula": "K2CuNbS4", "space_group": "Fddd", "property": "relaxed structure and ground state", "method": {"name": "r²SCAN+D3", "program": "dft", "in_general": "The crystal is relaxed with density functional theory in a plane-wave PAW code, using r²SCAN+D3, with spin. That is r²SCAN, a meta-GGA functional, with the D3(BJ) correction for dispersion forces. DFT starts from a learned potential's guess (PET-MAD or PET-OMat) where that lies near the starting structure, and from the starting structure too where the guess goes far. A few collinear magnetic orders are tried wherever a moment survives, and the relaxation keeps the starting symmetry unless such an order lowers it. All this is at 0 K, for perfectly ordered crystals, without zero-point energy, spin–orbit coupling or a Hubbard U. D3 adds an attraction between pairs of atoms, whose strength goes by their elements and their numbers of neighbours. It is used with Becke–Johnson damping and without its three-body term. D4 has one, but its pair terms differ too, since they depend on charges and have other fitted numbers. In the binding between layers, chains or molecules, that difference outweighed the triples in about half of 38 crystals that we compared. For some elements the pairs' strength can change abruptly with the number of neighbours, which put steps of up to 75 meV per atom in the energies of their measured crystals as we scaled the cells. Such steps turned up with Cr, Mn, Fe, Co, Ni, Ge, Mo, Tc, Ru, Pd, In, Sn, W, Re, Tl and Pb, though seldom with some of them."}, "values": {"volume_Å3_per_atom": 25.47, "density_g_per_cm3": 2.96, "formation_energy_eV_per_atom": -1.227, "band_gap_eV": 2.21, "least_direct_gap_eV": 2.42, "magnetic_order": "none"}, "structure": {"origin_choice": 2, "cell": {"a": 5.522, "b": 12.935, "c": 22.824}, "sites": [["K", "16g", 0.125, 0.125, 0.4462], ["Cu", "8a", 0.125, 0.125, 0.125], ["Nb", "8b", 0.125, 0.125, 0.625], ["S", "32h", 0.1196, 0.273, 0.9313]], "relaxed_in": "r²SCAN+D3", "starting_structure": "a measured one from the Crystallography Open Database", "before_relaxation": {"space_group": "Fddd", "origin_choice": 2, "cell": {"a": 5.585, "b": 13.132, "c": 23.126}, "sites": [["K", "16g", 0.125, 0.125, 0.4465], ["Cu", "8a", 0.125, 0.125, 0.125], ["Nb", "8b", 0.125, 0.125, 0.625], ["S", "32h", 0.1139, 0.274, 0.931]]}}, "measured": ["Measured at an unlisted temperature: a = 5.585 Å, b = 13.132 Å and c = 23.126 Å (Zeitschrift für Kristallographie 211, 931, 1996; COD 8103944). The relaxed volume is 3.9% smaller. In the measured cell, the relaxed fractional coordinates put every atom within 0.04 Å of its measured place."], "notes_on_the_results": {"notes": ["Relaxed K₂CuNbS₄: space group Fddd, 16 atoms in the primitive cell, 25.47 Å³ per atom, 2.96 g/cm³", "Neighbours: K has 8 S at 3.35 to 3.48 Å. Cu has 4 S at 2.32 Å and 2 Nb at 2.76 Å [CuS₄ tetrahedron, angles 105 to 113°]. Nb has 4 S at 2.28 Å and 2 Cu at 2.76 Å [NbS₄ tetrahedron]. S has 1 Nb at 2.28 Å, 1 Cu at 2.32 Å (Nb–S–Cu 74°) and 4 K at 3.35 to 3.48 Å. The shortest K–Cu distance is 3.87 Å and K–Nb 3.87 Å.", "Formation energy: −1.227 eV per atom, from bcc K (space group Im-3m), fcc Cu (space group Fm-3m), bcc Nb (space group Im-3m) and orthorhombic S₈ (space group Fddd).", "Magnetism: no moments survive from a start with parallel spins.", "Band gap (r²SCAN+D3): 2.21 eV, indirect, from a point near k = (0.47, 0, 0) to Γ. The least direct gap is 2.42 eV, at a point near k = (0.47, 0, 0). Here k is in the reciprocal axes of the conventional cell."]}, "run_times": {"this_calculation": ["r²SCAN+D3 single point (16 atoms, 20 k-points, spin-polarised): 41 s on 4 vCPUs (Intel Xeon).", "r²SCAN+D3 single point (16 atoms, 160 k-points): 12 s on 16 vCPUs (Intel Xeon).", "r²SCAN+D3 relaxation (16 atoms, 20 k-points, 5 steps): 31 s on 4 vCPUs (Intel Xeon).", "r²SCAN+D3 single point with band energies (16 atoms, 20 k-points, bands at 44 k-points): 6 s on 16 vCPUs (AMD EPYC).", "r²SCAN+D3 single point with band energies, 2 runs (16 atoms, 20 k-points): 14 s (bands at 7 k-points) and 20 s (bands at 27 k-points) on 4 vCPUs (Intel Xeon).", "s-dftd3, D3 dispersion energies at several volumes (16 atoms): 1 s on 4 vCPUs (AMD EPYC).", "Together these used 12 vCPU-minutes."]}}